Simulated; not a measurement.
{"fragment": "SiH3", "formula": "SiH3", "face": "CoSi₂(110)", "about": "Part of a network of reactions for the thermal atomic layer deposition of CoSi2 on itself. The slab was cut from the crystal at rev-vdW-DF2's lattice (a = 5.349 Å), and is 7.6 Å thick, with its lowest 60% of atoms held and Co and Si outermost. In rev-vdW-DF2 its surface energy is 16% above that of the lowest face that was tried, (111), at chemical potentials midway between those of the film's equilibria with its two neighbouring solids. In rev-vdW-DF2's tests of this slab with Cl, CO and an adatom, a finer k-mesh than the energies' moved an energy of adsorption by up to 0.03 eV (1.8%), a wider cell (where the site was the same) by 0.02 eV (1.3%), and more held layers by 0.03 eV (1.8%), where the percentages are of those energies' mean size.", "method": "Plane-wave PAW DFT. rev-vdW-DF2 made the structures and vibrations, from starts that learned potentials proposed, and r²SCAN+rVV10, optB88-vdW and RPBE are single points on those structures. optB88-vdW is close kin to rev-vdW-DF2, so their agreement shows little, and RPBE has no dispersion, so it binds large fragments too weakly. A star marks what is adsorbed. Each fragment is alone in its cell on a clean face, where a film that grows is crowded and rough. Energies are electronic, with no zero-point energy unless they say so. The slab is Co30Si60, with its lowest 54 atoms held, in a cell of 1.21 nm² by 25 Å, with a dipole correction. Its k-mesh is 2×2 shifted for structures and 3×3 shifted for energies, which are extrapolated from a Gaussian smearing of 0.2 eV. Each energy had a search for lower electronic states. rev-vdW-DF2's also tested for a magnet, and the other methods have spin only where it found one. Free molecules and solids were relaxed in rev-vdW-DF2 too, in cells and meshes of their own, and each method has one cutoff for them and the slab. Atoms count as bonded within 1.22 times the sum of their covalent radii plus 0.1 Å, and hollows of different stacking aren't told apart. Wavenumbers are with the slab held still, so by the reduced mass the stretch of a bond to one of its atoms is too low, by up to about half where that atom is much the lighter.", "search": "The learned potential PET-MAD relaxed 32 starts, which were made by docking it at random sites. It then tried 16 changes to the lowest. Another learned potential relaxed 96 more starts. DFT relaxed 3 of the proposed structures.", "known_errors": ["Against 9 binding energies of H, O and small molecules on Ru, Rh and Ir, derived from measurements, the mean absolute error was 0.33 eV (29% of the mean size) in rev-vdW-DF2, 0.49 (43%) in r²SCAN+rVV10, 0.33 (29%) in optB88-vdW and 0.29 (25%) in RPBE. In rev-vdW-DF2, all of them were too strong. RPBE's error is mostly that of NH₃ and two alkanes, which it binds too weakly or not at all. In rev-vdW-DF2, 7 differences between them of over 0.2 eV (0.61 on average) were 25% off, and 100% had the right sign. So rev-vdW-DF2 missed our pass mark (0.2 eV and 25%, with differences under 50% off and 85% right in sign). Trends between faces are barely tested. No measured case had a halogen, a precursor or a large ligand, or was on Mo or a compound.", "A random 75 early fragments were searched again, about three times as hard and from another seed. In rev-vdW-DF2 that found a state over 0.1 eV lower (3% of a mean formation energy) in 6 of them, by at most 0.8 eV. The larger ones among them had had about 50 to 65 starts on PET-MAD, where later ones have 112."], "formation_energy_eV": {"reaction": "SiH4(g) → SiH3* + 0.5 H2(g)", "rev-vdW-DF2": -1.02, "r²SCAN+rVV10": -1.23, "optB88-vdW": -0.95, "RPBE": -0.58, "range": "0.65 eV, 69% of their mean size (0.28 eV without RPBE)", "signs": "agree"}, "in_rev-vdW-DF2": {"bonded": "Si to 1 Co and 1 Si; H to 1 Co", "bonds_to_the_slab_Å": {"Si1–Si(s)": [2.34], "Si1–Co(s)": [2.35], "H3–Co(s)": [1.61]}, "own_bonds_Å": {"Si1–H2": 1.49, "Si1–H3": 1.67, "Si1–H4": 1.49}, "bader_charge_e": 0.01, "bader_charges_e": {"Si1": 1.78, "H2": -0.63, "H3": -0.49, "H4": -0.64}, "work_function_eV": {"clean": 5.09, "with_it": 4.92}, "d_band_centre_of_the_bonded_atoms_when_clean_eV": -1.17, "largest_move_of_a_slab_atom_Å": 0.2, "wavenumbers_cm-1": "103 178 308 413 474 591 640 904 1182 1532 2141 2161", "poses_and_their_eV_above_it_on_the_structures_mesh": [["Si to 1 Co and 1 Si; H to 1 Co", 0.0], ["Si to 1 Co and 1 Si; H to 1 Si", 0.38]], "structure_Å": "Si1 0.00 0.00 1.99; H2 0.28 1.03 3.04; H3 1.58 -0.50 1.76; H4 -0.79 -1.12 2.56; Co(s) 1.42 -0.37 0.16; Si(s) -0.57 1.10 0.01"}, "run_times": ["a search for a fragment's poses with the learned potential PET-MAD (94 atoms): 277 s on 16 vCPUs (Intel Xeon).", "relaxations with a learned potential, and not DFT (94 atoms): 14 s on one shared H100.", "rev-vdW-DF2 relaxation of a slab, 4 runs (90 to 94 atoms): 25 to 167 s each on 16 vCPUs (AMD EPYC, Intel Xeon).", "rev-vdW-DF2 single point on a slab, with a search for lower electronic states, 3 runs (90 to 94 atoms): 59 to 470 s each on 16 vCPUs (AMD EPYC, Intel Xeon).", "r²SCAN+rVV10 single point on a slab, with a search for lower electronic states, 2 runs (90 to 94 atoms): 132 to 324 s each on 16 vCPUs (AMD EPYC, Intel Xeon).", "optB88-vdW single point on a slab, with a search for lower electronic states, 2 runs (90 to 94 atoms): 154 to 159 s each on 16 vCPUs (Intel Xeon).", "RPBE single point on a slab, with a search for lower electronic states, 2 runs (90 to 94 atoms): 38 to 69 s each on 16 vCPUs (AMD EPYC, Intel Xeon).", "rev-vdW-DF2 force constants of an adsorbate by finite differences in the DFT code (94 atoms): 866 s on 16 vCPUs (Intel Xeon)."]}